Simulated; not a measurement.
{"property": "adsorption energy beyond DFT", "adsorbate": "Cl", "adsorbate_name": "chlorine atom", "adsorbate_formula": "Cl", "surface": "bare Ru(0001)", "series": ["Adsorption of single atoms on bare Ru(0001), changing the element", "Adsorption of Cl on the close-packed faces of bare metals, changing the metal", "Adsorption of Cl on the metals, nitrides and oxides that meet in selective deposition, changing the surface", "Adsorption of Cl on Ru(0001), changing how the surface is ended"], "definition": "The energy of the slab with one adsorbate, less those of the relaxed clean slab and the free adsorbate, so that a negative one means binding. It has no zero-point, thermal or spin–orbit term.", "slab": "The slab was cut from the bulk crystal, with 4 atomic layers. The lowest 2 are held at the bulk's places. Its cell has 64 Ru, and one adsorbate on one side, which is 0.99 per nm².", "structures": "A value beyond DFT is from single points on r²SCAN+rVV10's lattice and structures, and not at its own minimum. The structure with the adsorbate is the lowest found in which it stays whole, from poses that learned potentials proposed. It is bonded to 3 Ru of the surface, in a hollow with no atom of the next layer beneath it.", "methods": {"RPA": "Exact exchange and the RPA's correlation on PBEsol's orbitals, with PAW, cutoffs of 570 eV for the orbitals and 200 eV for the response, and the DFT code's own corrections for that cutoff and for the mesh. It takes the whole slab, without spin, in a cell 22 Å high, with a shifted 2×2 mesh, and the free adsorbate in a box, spin-polarised, with 1 unpaired electron. The slab has Fermi–Dirac smearing of 0.1 eV.", "the functionals": "Plane-wave PAW DFT, with a dipole correction and Gaussian smearing of 0.2 eV, extrapolated to none. r²SCAN+rVV10 relaxed the slabs at a cutoff of 570 eV with a shifted 2×2 mesh, and their energies are single points with a shifted 3×3 mesh. rev-vdW-DF2, vdW-DF2 and RPBE each relaxed the lowest structure and its references again, with no search of its own (so a looser form may be lower in it) and with the slab scaled to its own lattice, at 510 eV (570 for vdW-DF2). The free adsorbate is in a box, at Γ with 0.01 eV of smearing. The DFT code's cutoffs are the middle of a smooth edge, and its single points have its search for lower electronic states. The slab's runs have no spin, and that with the adsorbate was tested for a magnetic state."}, "known_errors": {"beyond DFT": "This sort of face and adsorbate is unchecked against measurements. Against 14 measured energies of H, O, I, CH₃, CO and NO on late transition metals, RPA erred by 0.12 eV (6%) on average, which met our marks; r²SCAN+rVV10 erred by 0.54 eV (27%) in the same cases. In tests of convergence alone, a finer mesh or a higher response cutoff moved the RPA by 0.01 eV (1%) on average.", "the functionals": "Against 21 measured energies of atoms, CH₃, CO and NO on late transition metals, most at a higher coverage than ours, r²SCAN+rVV10 failed our check. It missed them by 0.55 eV on average (23% of their mean), always binding too strongly, and changes between like cases by 0.14 eV (38%). The other methods' errors in the energies were 20% in rev-vdW-DF2, 8% in vdW-DF2 and 8% in RPBE. For CO and NO alone r²SCAN+rVV10's error was 51%, and it put CO on another site on 4 of 5 metals where it is measured on top. None of those adsorbates had Cl. Against the RPA on its own structures, on Cu, Ru, Mo and TiN, r²SCAN+rVV10 bound molecules more strongly by 0.42 eV on average (44%, in 38 cases), and atoms and radicals by 0.45 eV (12%, in 17). rev-vdW-DF2 did so by 21% and 13%. In 70 random cases, two searches that were at least as thorough as this one differed by over 0.05 eV in five (by up to 1.2 eV, or about 50%), and in a sixth only one of them found a minimum with the molecule whole. So a lower structure is missed in a few per cent or more. In 25 cases, 1.3 to 2 times the area moved the energy by 0.02 eV on average (1%), and 0.19 at most. On ten metallic faces two more held layers moved CO's and O's energies by 0.06 eV on average (2%), and by 0.13 at most."}, "adsorption_energy_eV": {"RPA": -3.53, "r²SCAN+rVV10": -4.17, "rev-vdW-DF2": -4.03, "vdW-DF2": -3.39, "RPBE": -3.45}, "agreement": "All the methods agree on the sign.", "structure": {"about": "In Å, from the slab's nearest atom, with z along the outward normal.", "cell_ang": [[10.788, 0.0, 0.0], [-5.394, 9.343, 0.0], [0.0, 0.0, 23.0]], "adsorbate": ["Cl 1.34 -0.77 1.92"], "nearest_atoms_of_the_slab": ["Ru 0.00 0.00 0.00", "Ru 1.35 -2.33 0.00", "Ru 2.70 0.00 0.00", "Ru -1.38 -2.36 -0.02", "Ru 1.35 2.38 -0.02", "Ru 4.08 -2.35 -0.02", "Ru 0.00 -1.56 -2.07", "Ru 1.35 0.78 -2.07", "Ru 2.71 -1.56 -2.07", "Ru -1.36 2.35 -0.02"]}, "run_times": ["the RPA on PBEsol's orbitals, in the DFT code, 2 runs (64 to 65 atoms): 150 to 160 s each on one H200.", "the RPA on PBEsol's orbitals, for the free adsorbate, in the DFT code (1 atoms): 16 s on one H200."]}